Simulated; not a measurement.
{"formula": "RbMgAuTe2", "space_group": "Cmme", "property": "phonon spectrum", "method": {"name": "harmonic phonons by finite displacements in r²SCAN+rVV10", "program": "Our DFT code for the forces and phonopy 4.13 for the interpolation, with our own scripts for the force constants and sums", "known_error": "In our tests of r²SCAN, 11 of 136 crystals with a measured structure had an imaginary mode, and in 7 crystals whose lowest mode was at 20i to 73i cm⁻¹, VASP's lay within 9 cm⁻¹ of it."}, "notes": ["The force constants are from frozen waves at 6 distinct wavevectors, on a superlattice that is at least 13 Å across.", "The LO–TO splitting is from Born charges and ε∞ found by perturbation theory in our DFT code with r²SCAN.", "The zone's boundary is listed only where a wave doubles the cell.", "The dispersion's lines are in the reciprocal axes of the conventional cell, and run from Γ up to the wave that doubles the primitive cell. A point with * is interpolated, which is least sure for the lowest branches, and can make a real mode imaginary. At ζ = 0 the longitudinal modes have their shift for that direction.", "A negative frequency is an imaginary one.", "Wavevectors q are in the reciprocal axes of the conventional cell. After ≡ comes the shortest equivalent one.", "The values leave out spin–orbit coupling.", "The remaining notes are on the crystal's structure and ground state.", "The gap in r²SCAN+rVV10 is typically 20 to 30% too narrow, by our tests.", "With spin–orbit coupling a gap in r²SCAN+rVV10 is usually too narrow, so it needn't be nearer the real one than the gap without."], "caution": "Some of these results are doubtful; see the notes after them.", "values": {"has_imaginary_modes": true, "most_imaginary_frequency_cm-1": -11, "most_imaginary_at": "q = (0, 0, 1/2)", "highest_frequency_cm-1": 300, "optical_frequencies_at_gamma_cm-1": [-10, 28, 34, 37, 42, 45, 45, 47, 49, 54, 62, 62, 64, 67, 85, 94, 116, 145, 156, 166, 191, 192, 209, 213, 224, 265, 293], "frequencies_at_zone_boundary_cm-1": {"q = (0, 0, 1/2)": [-11, 18, 24, 25, 34, 34, 40, 41, 44, 45, 47, 47, 50, 61, 62, 64, 64, 90, 91, 119, 150, 155, 166, 190, 198, 213, 223, 234, 263, 289], "q = (1, 0, 1/2) ≡ (0, 1, 1/2)": [-9, 2, 24, 28, 30, 32, 35, 35, 44, 46, 49, 49, 56, 59, 63, 64, 69, 93, 96, 115, 151, 153, 166, 193, 195, 213, 220, 223, 268, 295], "q = (1, 0, 0) ≡ (0, 1, 0)": [-8, 13, 18, 30, 32, 33, 35, 36, 39, 46, 52, 53, 54, 58, 60, 66, 70, 91, 96, 113, 149, 153, 167, 190, 194, 204, 213, 224, 273, 300], "q = (1/2, 1/2, 1/2)": [6, 6, 29, 29, 32, 32, 34, 34, 46, 46, 49, 49, 58, 58, 58, 58, 72, 72, 111, 111, 152, 152, 187, 187, 193, 193, 252, 252, 257, 257], "q = (1/2, 1/2, 0)": [11, 11, 25, 25, 31, 31, 38, 38, 49, 49, 55, 55, 57, 57, 63, 63, 66, 66, 109, 109, 151, 151, 182, 182, 195, 195, 247, 247, 266, 266]}, "dispersion_cm-1": {"(ζ, 0, 0)": {"ζ = 0": [-10, 0, 0, 0, 28, 34, 37, 42, 45, 45, 47, 49, 62, 62, 62, 64, 67, 85, 94, 116, 145, 156, 166, 191, 192, 209, 224, 241, 265, 293], "ζ = 1/2*": [10, 12, 21, 26, 29, 34, 37, 44, 45, 48, 54, 55, 58, 59, 59, 64, 65, 68, 107, 110, 149, 153, 181, 183, 194, 196, 246, 248, 262, 270], "ζ = 1": [-8, 13, 18, 30, 32, 33, 35, 36, 39, 46, 52, 53, 54, 58, 60, 66, 70, 91, 96, 113, 149, 153, 167, 190, 194, 204, 213, 224, 273, 300]}, "(0, ζ, 0)": {"ζ = 0": [-10, 0, 0, 0, 28, 34, 37, 42, 45, 47, 49, 50, 54, 62, 64, 67, 77, 85, 94, 116, 145, 156, 166, 191, 193, 209, 213, 224, 271, 293], "ζ = 1/2*": [-9, 9, 12, 27, 29, 35, 35, 38, 43, 46, 49, 52, 54, 57, 63, 66, 74, 89, 95, 115, 147, 154, 166, 190, 193, 207, 213, 224, 272, 296], "ζ = 1": [-8, 13, 18, 30, 32, 33, 35, 36, 39, 46, 52, 53, 54, 58, 60, 66, 70, 91, 96, 113, 149, 153, 167, 190, 194, 204, 213, 224, 273, 300]}, "(0, 0, ζ)": {"ζ = 0": [-10, 0, 0, 0, 28, 34, 39, 42, 45, 45, 47, 52, 54, 62, 64, 67, 67, 85, 94, 116, 145, 156, 166, 192, 198, 213, 224, 233, 265, 293], "ζ = 1/4*": [-10, 11, 15, 25, 27, 34, 40, 40, 44, 45, 46, 48, 56, 57, 63, 66, 68, 88, 92, 118, 148, 155, 166, 191, 198, 213, 224, 234, 264, 291], "ζ = 1/2": [-11, 18, 24, 25, 34, 34, 40, 41, 44, 45, 47, 47, 50, 61, 62, 64, 64, 90, 91, 119, 150, 155, 166, 190, 198, 213, 223, 234, 263, 289]}}, "density_of_states": {"bin_width_cm-1": 20, "percent_of_modes": [5, 18, 22, 11, 3, 5, 0, 7, 3, 8, 3, 4, 4, 3, 2], "percent_imaginary": 2.7}, "mean_frequency_cm-1": null, "zero_point_energy_meV_per_atom": null, "vibrational_entropy_J_per_K_mol_atoms": null, "isochoric_heat_capacity_J_per_K_mol_atoms": null}, "structure": {"cell": {"a": 6.714, "b": 15.192, "c": 6.534}, "sites": [["Rb", "4g", 0, 0.25, 0.2798], ["Mg", "4a", 0.25, 0, 0], ["Au", "4d", 0, 0, 0.5], ["Te", "8m", 0, 0.1178, 0.7859]], "relaxed_in": "r²SCAN+rVV10", "starting_structure": "a calculated one from the Alexandria database"}, "ground_state": {"method": "r²SCAN+rVV10", "program": "our DFT code", "energy_above_hull_meV_per_atom": 21, "magnetic_order": "none"}, "notes_on_the_results": {"notes": ["There are imaginary modes at 4 of the 6 wavevectors that were calculated. The lowest calculated mode is 11i cm⁻¹ at q = (0, 0, 1/2). It has 100% of its kinetic energy on Au, and moves the atoms mostly along a. Au moves furthest. So the crystal would probably distort at 0 K, unless zero-point motion prevents it. Heat can make such a structure stable, which harmonic phonons can't show.", "The optical frequencies at Γ are without the shift of the longitudinal modes, which takes none above the highest.", "The sums over the modes don't count as values, since they need every mode to be real. With every imaginary mode, which is 2.7% of all, taken as a real one of the same size, the sums over the zone give a mean frequency of 103 cm⁻¹, a zero-point energy of 19.1 meV per atom, and at 298 K an entropy of 52.1 and a heat capacity of 24.2 J/(K·mol of atoms). The lowest gap in the spectrum runs from 119 to 145 cm⁻¹."]}, "run_times": {"this_property": ["Our DFT code, r²SCAN+rVV10 single point (10 atoms, 96 k-points): 11 s on 4 vCPUs (AMD EPYC).", "Our DFT code, r²SCAN+rVV10 single point, 46 runs: from 7 s (10 atoms, 96 k-points) to 44 s (20 atoms, 48 k-points) on 16 vCPUs, summing to 14 min.", "Our DFT code, r²SCAN DFPT permittivity and Born charges with their ground state (10 atoms, 48 k-points, further k-points of its own for the field's response): 14 s on 16 vCPUs (AMD EPYC).", "phonopy, phonon spectrum and thermal properties from given force constants (10 atoms): 2 s on 4 vCPUs (AMD EPYC).", "phonopy, phonon density of states from given force constants (10 atoms): 2 s on 4 vCPUs (AMD EPYC).", "phonopy, phonon dispersion from given force constants (10 atoms): 1 s on 4 vCPUs (AMD EPYC).", "Together these used 3.7 vCPU-hours."]}}